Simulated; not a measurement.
{"formula": "CaTiGeO5", "space_group": "C2/c", "property": "dielectric response", "method": {"name": "r²SCAN perturbation theory, at 0 K", "program": "dft", "known_error": "In our tests against measurements, in r²SCAN, electronic permittivities under 5, in transition metals' compounds, were typically 10% off (4 crystals)."}, "notes": ["The indices and the reflectance, at normal incidence, hold well below the gap and above the vibrations, and the polarisability is by Clausius and Mossotti's relation. A single permittivity is a mean over directions, and the single index and the reflectance follow from the mean electronic permittivity. The principal indices are listed lowest first, and the birefringence is their spread.", "Tensors have x along a and y in the plane of a and b, and a Born tensor is that of the atom at its site's listed position, with a row for each direction of the field. An element's sites are numbered in the structure's order.", "The listed frequencies are harmonic, at Γ and transverse, with each degenerate set given once, and a negative one is imaginary. Stability away from Γ wasn't calculated.", "The remaining notes are on the crystal's structure and ground state.", "In a wide-gap oxide of Ti, V, Nb, Ta, Mo or W, the gap in r²SCAN is typically 0 to 15% below the measured edge of absorption, by our tests."], "structure": {"cell": {"a": 6.67, "b": 8.881, "c": 7.133, "beta": 113.68}, "sites": [["Ca", "4e", 0, 0.3256, 0.25], ["Ti", "4a", 0, 0, 0], ["Ge", "4e", 0, 0.6815, 0.25], ["O", "4e", 0, 0.0669, 0.25], ["O", "8f", 0.1055, 0.2088, 0.6065], ["O", "8f", 0.1902, 0.4424, 0.921]], "relaxed_in": "r²SCAN", "starting_structure": "a calculated one from the Materials Project"}, "values": {"static_permittivity": null, "electronic_permittivity": 4.32, "ionic_permittivity": null, "refractive_index": 2.08, "principal_refractive_indices": [2.004, 2.016, 2.207], "birefringence": 0.203, "reflectance_below_the_gap": 0.123, "electronic_polarisability_Å3_per_formula_unit": 12.1, "static_permittivity_tensor": null, "electronic_permittivity_tensor": [[4.1, 0, -0.25], [0, 4.07, 0], [-0.25, 0, 4.79]], "born_charges_e": [{"site": "Ca", "mean": 2.48, "tensor": [[2.52, 0, 0.16], [0, 2.69, 0], [0.16, 0, 2.24]]}, {"site": "Ti", "mean": 6.23, "tensor": [[5.79, 0, -1.42], [0.54, 4.99, 0.07], [-0.51, 1.07, 7.92]]}, {"site": "Ge", "mean": 3.64, "tensor": [[3.42, 0, 0.77], [0, 4.0, 0], [-0.21, 0, 3.48]]}, {"site": "O1", "mean": -3.22, "tensor": [[-2.01, 0, 1.93], [0, -1.9, 0], [1.94, 0, -5.76]]}, {"site": "O2", "mean": -2.22, "tensor": [[-1.83, 0.25, 0.15], [0.11, -2.82, -0.72], [0.13, -0.75, -2.01]]}, {"site": "O3", "mean": -2.34, "tensor": [[-3.04, -0.67, -0.86], [-0.81, -2.07, -0.34], [-0.82, -0.42, -1.93]]}], "infrared_active_frequencies_cm-1": [-90, 110, 153, 162, 196, 207, 227, 269, 270, 290, 307, 308, 319, 372, 373, 421, 429, 438, 466, 562, 689, 713, 752, 821], "permittivity_that_each_adds": null, "other_optical_frequencies_cm-1": [75, 123, 144, 169, 203, 243, 243, 263, 305, 332, 337, 395, 428, 439, 469, 494, 686, 722, 743, 844, 882], "highest_polar_longitudinal_frequency_cm-1": 861}, "ground_state": {"method": "r²SCAN", "program": "dft", "energy_above_hull_meV_per_atom": 0, "magnetic_order": "none"}, "notes_on_the_results": {"notes": ["The static permittivity is too unsure to count as a result. A vibration at Γ is imaginary, at 90i cm⁻¹, so in r²SCAN the crystal would distort, unless zero-point motion or heat holds it. The ions' response holds only at a minimum. Moving the atoms along the vibration at 90i cm⁻¹ would lower the space group to Cc. From the electrons and the real vibrations alone, the static permittivity would be 15.8 along b, and from 20.1 to 22.1 in the plane of a and c, with a mean of 19.3.", "The lowest optical vibration's kinetic energy is 77% Ti and 16% O, and the highest one's 93% O.", "The structure's symmetry forbids piezoelectricity."]}, "run_times": {"this_property": ["r²SCAN DFPT Γ-point phonons, permittivity and Born charges with their ground state (16 atoms, 48 k-points, 48-point k-mesh for the density and further k-points of its own for the field's response): 43 s on 16 vCPUs (AMD EPYC)."]}}